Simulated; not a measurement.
{"formula": "Ca4Rh3C5", "space_group": "C2/m", "property": "relaxed structure and formation energy", "method": {"name": "r²SCAN", "program": "dft", "known_error": "On alloys and other crystals with few anions or none in our tests, it missed measured formation enthalpies by 0.05 eV per atom and volumes by 1.5% on average. Its competing phases and elements may have used any of our builds. Put on one zero, their energies agreed within 0.13 meV per atom in nine of ten, but about one magnetic run in fifty ended in another state."}, "notes": ["A learned potential took the relaxation's first steps, and DFT finished it. No distortion of lower symmetry was looked for, except any that an order of spins or orbitals brings, so the crystal may be unstable against one.", "The hull is built from a list of measured and predicted phases of these elements, in the same method. Most of those were relaxed by a learned potential and then loosely by DFT, which in a few left the potential's cell as it was.", "In our tests the cohesive energies of 22 transition metals missed by 0.4 eV per atom on average, and a compound carries its elements' errors in proportion.", "The states at the Fermi level are averaged over about 0.1 eV.", "A label such as Ca1 counts that element's sites, in the structure's order.", "The formation energy is relative to fcc Ca, fcc Rh and graphite.", "Our list of phases has no other structure of this formula, so none was compared."], "values": {"formation_energy_eV_per_atom": -0.286, "energy_above_hull_meV_per_atom": 38, "cohesive_energy_eV_per_atom": 5.51, "band_gap_eV": 0.0, "states_at_fermi_level_per_eV_per_atom": 0.29, "unenhanced_sommerfeld_coefficient_mJ_per_K2_per_mol_of_atoms": 0.68, "density_g_per_cm3": 4.33, "volume_Å3_per_atom": 16.93, "magnetic_order": "none", "dimensions_of_bonding": 3, "is_polar": false, "nearest_neighbours_Å": {"C–C": 1.28, "Rh–C": 1.94, "Ca–C": 2.53}, "neighbours": {"Ca1": "5 C (1 at 2.53, 2 at 2.70 and 2 at 2.95 Å) and 2 Rh at 2.96 Å [2 more C at 3.38 Å]", "Ca2": "5 C (1 at 2.59, 2 at 2.61 and 2 at 2.87 Å)", "Rh1": "2 C at 1.94 Å (180° apart) and 4 Rh at 2.77 Å", "Rh2": "2 C at 1.97 and 1.98 Å (174° apart) and 2 Rh at 2.77 Å", "C1": "4 Rh (2 at 1.94 and 2 at 1.98 Å) and 2 Ca at 2.59 Å", "C2": "1 C at 1.28 Å and 5 Ca (1 at 2.53, 2 at 2.70 and 2 at 2.87 Å)", "C3": "1 C at 1.28 Å, 1 Rh at 1.97 Å (C–C–Rh 167°) and 4 Ca (2 at 2.61 and 2 at 2.95 Å)"}, "shortest_distances_of_other_pairs_Å": {"Ca–Ca": 3.65}, "lowest_mixture_of_other_formulas": [{"formula": "Ca2RhC2", "space_group": "P-3m1", "share_of_atoms": 0.694, "formation_energy_eV_per_atom": -0.359, "structure_is_by_analogy": true}, {"formula": "CaRh2", "space_group": "P6_3/mmc", "share_of_atoms": 0.167, "formation_energy_eV_per_atom": -0.448, "structure_is_by_analogy": true}, {"formula": "C", "share_of_atoms": 0.139}], "energy_above_that_mixture_meV_per_atom": 38}, "structure": {"cell": {"a": 11.435, "b": 3.871, "c": 10.09, "beta": 114.55}, "sites": [["Ca", "4i", 0.1011, 0, 0.3999], ["Ca", "4i", 0.2555, 0, 0.8358], ["Rh", "2a", 0, 0, 0], ["Rh", "4i", 0.4538, 0, 0.1688], ["C", "2b", 0, 0.5, 0], ["C", "4i", 0.3211, 0, 0.3956], ["C", "4i", 0.3887, 0, 0.3211]], "relaxed_in": "r²SCAN", "before_relaxation": {"source": "a calculated one from the Alexandria database", "space_group": "C2/m", "cell": {"a": 11.518, "b": 3.905, "c": 10.162, "beta": 114.66}, "sites": [["Ca", "4i", 0.1023, 0, 0.3998], ["Ca", "4i", 0.2554, 0, 0.8364], ["Rh", "2a", 0, 0, 0], ["Rh", "4i", 0.4531, 0, 0.1689], ["C", "2b", 0, 0.5, 0], ["C", "4i", 0.3212, 0, 0.3967], ["C", "4i", 0.3878, 0, 0.3212]]}}, "notes_on_the_results": {"notes": ["Through its 5 C, Ca1 shares edges with 6 Ca, and corners with 6 Ca (Ca–C–Ca 93 to 176°). Through its 5 C, Ca2 shares edges with 4 Ca, and corners with 7 Ca (Ca–C–Ca 93 to 180°). That count leaves out Rh.", "No lower state came from starting with parallel or opposed spins."]}, "run_times": {"relaxation_and_ground_state": ["The learned potential PET-MAD, first guess at the structure, which DFT may not use (12 atoms): 19 s on 4 vCPUs (AMD EPYC).", "r²SCAN single point, 4 runs (12 atoms): from 9 s (180 k-points, light settings) to 17 s (48 k-points, spin-polarised) on 4 vCPUs, summing to 55 s.", "r²SCAN single point, 6 runs: from 9 s (12 atoms, 180 k-points, spin-polarised, light settings) to 39 s (24 atoms, 100 k-points, spin-polarised, light settings) on 16 vCPUs, summing to 2.0 min.", "r²SCAN relaxation (12 atoms, 200 k-points, 7 steps): 12 s on 16 vCPUs (AMD EPYC).", "r²SCAN single point with band energies (12 atoms, 240 k-points, bands at 315 k-points): 18 s on 16 vCPUs (AMD EPYC).", "Together these used 46 vCPU-minutes."]}}